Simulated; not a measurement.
{"formula": "CaTaAsO6", "space_group": "P-31c", "property": "lattice thermal conductivity", "of": {"temperature_K": 600}, "method": {"name": "the phonons' Boltzmann equation with three-phonon, four-phonon and isotope scattering, and wave-like tunnelling between branches, on forces from r²SCAN", "program": "The DFT code, phono3py 4.13 and FourPhonon 1.3, with our own scripts for the force constants", "known_error": "In our test of r²SCAN near 300 K on 7 crystals with such strongly damped phonons, it was typically a factor of 1.4 from the measured value, and mostly too low."}, "notes": ["The crystal is taken as perfectly ordered, and any mixing of its elements on one kind of site, as in a solid solution, would usually lower the conductivity, and greatly if their masses differ widely.", "The conductivity is a mean over directions, for the perfect lattice as it is at 0 K, whether or not that survives to this temperature.", "The force constants were fitted to the forces in 78 randomly displaced supercells, with Born charges found by perturbation theory with r²SCAN.", "The strongest bonds set the cubic forces' share, which says little of a loosely held atom.", "The carriers' medians are weighted by the heat that each mode carries, and that of the free path needn't be the product of the other two. These medians follow whichever modes still carry the heat, so more scattering can raise them.", "Branches are counted from the lowest at each wavevector.", "The phonons' mesh has 405 wavevectors, and a listed mode's share of the heat is that of all its equivalent wavevectors together. The modes nearest Γ also stand for the longer waves that the mesh misses, so their shares, and those of the lowest frequencies, depend on the mesh.", "Tunnelling between branches is in the conductivity, and is left out of the shares of the heat and of the medians.", "Wavevectors q are in the reciprocal axes of the conventional cell.", "The values leave out spin–orbit coupling.", "The remaining notes are on the crystal's structure and ground state.", "In a wide-gap oxide of Ti, V, Nb, Ta, Mo or W, the gap in r²SCAN is typically 0 to 15% below the measured edge of absorption, by our tests."], "caution": "Some of these results are doubtful; see the notes after them.", "values": {"conductivity_W_per_m_K": 2.9, "conductivity_by_axis_W_per_m_K": {"a": 3.5, "b": 3.5, "c": 1.8}, "isotopically_pure_conductivity_W_per_m_K": 2.9, "conductivity_in_100_nm_grains_W_per_m_K": 2.4, "conductivity_by_axis_within_one_100_nm_grain_W_per_m_K": {"a": 2.9, "b": 2.9, "c": 1.4}, "frequency_below_which_heat_is_carried_in_100_nm_grains_cm-1": {"50%": 72, "90%": 213}, "percent_of_heat_by_the_lowest_three_branches_in_100_nm_grains": 53, "lattice_thermal_diffusivity_mm2_per_s": 0.97, "isochoric_heat_capacity_MJ_per_m3_K": 3.04, "heat_carriers": {"median_free_path_nm": 12, "median_speed_km_per_s": 2.9, "median_lifetime_ps": 4.3, "percent_of_heat_capacity_that_carries_half_the_heat": 0.76}, "frequency_below_which_heat_is_carried_cm-1": {"50%": 63, "90%": 179}, "percent_of_heat_by_frequency_cm-1": {"0 to 50": 29, "50 to 100": 44, "100 to 150": 15, "150 to 200": 3, "200 to 250": 2, "250 to 300": 1, "300 to 350": 1, "over 350": 4}, "percent_of_heat_by_branch": {"1": 16, "2": 16, "3": 29, "4": 5, "5": 6, "6": 5, "7 to 54": 22}, "modes_that_carry_the_most_heat": [{"branch": 3, "at": "q = (1/9, 0, 0)", "equivalent_wavevectors": 6, "frequency_cm-1": 58, "speed_km_per_s": 6.7, "lifetime_ps": 12, "percent_of_heat": 11.7}, {"branch": 3, "at": "q = (1/9, 0, 1/5)", "equivalent_wavevectors": 12, "frequency_cm-1": 63, "speed_km_per_s": 5.7, "lifetime_ps": 6.0, "percent_of_heat": 6.8}, {"branch": 1, "at": "q = (1/9, 0, 1/5)", "equivalent_wavevectors": 12, "frequency_cm-1": 31, "speed_km_per_s": 2.9, "lifetime_ps": 18, "percent_of_heat": 5.0}, {"branch": 2, "at": "q = (1/9, 0, 1/5)", "equivalent_wavevectors": 12, "frequency_cm-1": 34, "speed_km_per_s": 3.4, "lifetime_ps": 12, "percent_of_heat": 4.7}, {"branch": 2, "at": "q = (1/9, 0, 0)", "equivalent_wavevectors": 6, "frequency_cm-1": 31, "speed_km_per_s": 3.5, "lifetime_ps": 12, "percent_of_heat": 3.3}, {"branch": 3, "at": "q = (0, 0, 1/5)", "equivalent_wavevectors": 2, "frequency_cm-1": 30, "speed_km_per_s": 4.3, "lifetime_ps": 30, "percent_of_heat": 3.2}, {"branch": 1, "at": "q = (1/9, 0, 0)", "equivalent_wavevectors": 6, "frequency_cm-1": 21, "speed_km_per_s": 2.4, "lifetime_ps": 23, "percent_of_heat": 2.9}, {"branch": 5, "at": "q = (1/9, 0, 2/5)", "equivalent_wavevectors": 12, "frequency_cm-1": 73, "speed_km_per_s": 4.3, "lifetime_ps": 4.2, "percent_of_heat": 2.2}], "heat_capacity_weighted_anharmonic_linewidth_percent_of_frequency": 4.2, "cubic_forces_at_classical_thermal_displacements_percent_of_harmonic": 18, "four_phonon_percent_of_heat_carrying_phonons_scattering": 8, "tunnelling_percent_of_conductivity": 16}, "structure": {"cell": {"a": 5.094, "c": 9.964}, "sites": [["Ca", "2b", 0, 0, 0], ["Ta", "2c", "1/3", "2/3", 0.25], ["As", "2d", "2/3", "1/3", 0.25], ["O", "12i", 0.0217, 0.3859, 0.6452]], "relaxed_in": "r²SCAN", "starting_structure": "a calculated one from the Alexandria database"}, "ground_state": {"method": "r²SCAN", "program": "dft", "energy_above_hull_meV_per_atom": 76, "magnetic_order": "none"}, "notes_on_the_results": {"notes": ["The conductivity would be 8% higher without four-phonon scattering, and unchanged in the relaxation-time approximation.", "Our own correction for the longest sound waves, which phono3py's mesh samples poorly, gives 13% of the conductivity.", "The grains' walls are taken to scatter every phonon. The conductivity in grains includes 0.46 W/(m K) of tunnelling, which was calculated again with the walls' scattering added to the modes' widths. The values by axis within one grain include tunnelling.", "Tunnelling isn't calculated again for the mean values without four-phonon scattering and with one isotope of each element, but is held at 0.46 W/(m K).", "By the fitted force constants, the lowest optical mode at Γ is 67 cm⁻¹, moving the atoms mostly perpendicular to c, with 55% of its kinetic energy on Ta, 25% on O and 21% on As; and the lowest mode of the waves that double the cell, at M, is 33 cm⁻¹, with 72% of its kinetic energy on Ta, 16% on Ca and 10% on O. Under 40 cm⁻¹ the fit can be off by tens of cm⁻¹, and can hide a weak instability. A mode can be low because its atoms are heavy, so these shares needn't show which atom is held most loosely.", "At 600 K its phonons are strongly damped. Heat then also shifts their frequencies, which is left out, and can change the value by a third or more.", "A separate calculation of its harmonic spectrum, by frozen waves, found no imaginary mode at its own wavevectors."]}, "run_times": {"this_property": ["Drawing of randomly displaced supercells: 2 s on 4 vCPUs (AMD EPYC).", "r²SCAN single point, 76 runs: from 5 s (54 atoms, 2×2×2 k-mesh) to 61 s (90 atoms, 2×2×2 k-mesh) on 16 vCPUs, summing to 15 min.", "r²SCAN single point, 6 runs (54 atoms, 6 k-points): 25 to 30 s each on 4 vCPUs (Intel Xeon), summing to 2.7 min.", "r²SCAN DFPT permittivity and Born charges with their ground state (18 atoms, 48 k-points, further k-points of its own for the field's response): 11 s on 16 vCPUs (AMD EPYC).", "phono3py and FourPhonon, phonon Boltzmann transport with three-phonon scattering and randomly sampled four-phonon processes, after a fit of force constants to given forces (18 atoms, 405 three-phonon q-points): 3.7 min on 16 vCPUs (AMD EPYC).", "Together these used 5.3 vCPU-hours."]}}